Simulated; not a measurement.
{"formula": "SrMg2VF8", "space_group": "Cmmm", "property": "effective masses", "method": {"name": "r²SCAN+U without spin–orbit coupling or phonons, as the bare bands' conductivity masses, averaged over each edge's carriers at 300 K", "program": "The DFT code and BoltzTraP2 26.3.1"}, "notes": ["A carrier's mass is the harmonic mean over directions.", "The distance to the next band is the least at one k-point, among the states within 0.1 eV of the edge.", "A density-of-states mass is that of one band with both spins which would hold as many carriers.", "The moments are held in their order, which a real crystal may have lost at 300 K. Another order, even of nearly the same energy, can halve or double a heavy mass.", "Values are capped at 50 mₑ. A heavier mass is only rough, and the interpolation's noise can make it far too light.", "These masses can depend strongly on the U, and with the same U two codes differed by a quarter in one of our tests. Real carriers in such a crystal may hop as small polarons, which are left out.", "Coordinates of k are in the reciprocal axes of the conventional cell.", "The remaining notes are on the crystal's structure and ground state.", "In our tests on five chlorides and bromides, the gap in r²SCAN with a U was up to 1.5 eV too narrow. We have tested no fluoride, whose gap may be several eV too narrow.", "r²SCAN+U can choose the wrong magnetic order, or give one to a crystal that really has none."], "caution": "Some of these results are doubtful; see the notes after them.", "values": {"electron_mass_mₑ": 0.55, "electron_masses_by_direction_mₑ": {"along c": 0.55, "along b": 0.55, "along a": 0.56}, "electron_density_of_states_mass_mₑ": 0.35, "effective_density_of_conduction_states_at_300_K_per_cm3": 5.1e+18, "conduction_bottom_at": "Γ", "distance_to_the_next_conduction_band_of_its_spin_eV": 1.05, "distance_to_the_conduction_bottom_of_the_other_spin_eV": 0.17, "hole_mass_mₑ": "over 50", "hole_masses_by_direction_mₑ": {"along b": "over 50", "along c": "over 50", "along a": "over 50"}, "hole_density_of_states_mass_mₑ": 31, "effective_density_of_valence_states_at_300_K_per_cm3": 4.4e+21, "valence_top_at": "zone-boundary point k = (0, 1, 0.5)", "distance_to_the_next_valence_band_of_its_spin_eV": 0.11, "distance_to_the_valence_top_of_the_other_spin_eV": "over 3"}, "structure": {"cell": {"a": 6.919, "b": 7.05, "c": 6.487}, "sites": [["Sr", "2a", 0, 0, 0], ["Mg", "4l", 0, 0.5, 0.2615], ["V", "2d", 0, 0, 0.5], ["F", "4i", 0, 0.3318, 0], ["F", "4j", 0, 0.3058, 0.5], ["F", "8o", 0.2186, 0, 0.28]], "relaxed_in": "r²SCAN+U (U = 1 eV on V)", "starting_structure": "a calculated one from the Alexandria database"}, "ground_state": {"method": "r²SCAN+U", "program": "dft", "energy_above_hull_meV_per_atom": 86, "magnetic_order": "ferromagnetic", "kind_of_order_is_decided_in_this_method": false}, "notes_on_the_results": {"notes": ["The valence band comes within 0.02 eV of its top at Γ too.", "Holes, whose edge lies at the zone-boundary point k = (0, 1, 0.5): 250 mₑ along b, 600 along c and 2500 along a, with a harmonic mean of 500. Their band comes within 0.02 eV of that edge at Γ, where the gap counts as direct. Their density-of-states mass, that of one band with both spins which would hold as many carriers as all their valleys do, is 31.2 mₑ. At the edge's own wavevector, the next band of its spin lies 0.15 eV lower. Among the states within 0.1 eV of the edge, that vertical distance falls to about 0.11 eV. The other spin's edge lies about 4.59 eV lower.", "The remaining notes are on the crystal's structure and ground state.", "The magnetic order is undecided, since the lowest states are too close to rank with confidence.", "The gap depends on the order: in r²SCAN+U and on the same k-points, another state, with opposed spins and no net moment, has a gap that is 0.09 eV wider."], "on_the_method": {"known_error": "We have no test on magnets or on bands as narrow as its holes', whose masses depend strongly on the functional and the U, and whose real carriers often hop as small polarons."}}, "run_times": {"this_property": ["r²SCAN+U single point with band energies, 5 runs (12 atoms, 256 k-points, spin-polarised): from 11 s (bands at 75 k-points) to 19 s (bands at 320 k-points) on 16 vCPUs (AMD EPYC), summing to 70 s.", "r²SCAN+U single point with band energies (12 atoms, 256 k-points, bands at 1 k-point, spin-polarised): 18 s on 4 vCPUs (AMD EPYC).", "BoltzTraP2, band interpolation and Boltzmann transport (12 atoms, 5 bands, 211 irreducible k-points): 7 s on 4 vCPUs (AMD EPYC).", "Together these used 20 vCPU-minutes."]}}